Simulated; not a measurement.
{"formula": "InOF", "space_group": "P4_12_12", "property": "Bader charges", "method": {"name": "r²SCAN, with Bader's analysis of the density", "program": "our DFT code", "known_error": "In our tests on over 100 crystals, our DFT code's and VASP's mean charges of an element differed by 0.01 e in the median, and by about 0.3 e at most, in perchlorates, where our DFT code's match a calculation with all the electrons."}, "notes": ["A Bader charge is not an oxidation state: in a salt it's usually smaller, and in an alloy it also counts how the atoms share the space.", "Our own script averages the atoms' charges, and gives any maximum of the density on a bond between two like atoms of a non-metal or metalloid to those atoms.", "The remaining notes are on the crystal's structure and ground state.", "The gap of an oxide of Zn, Cd, In or tetravalent Sn in r²SCAN is often half the real one."], "caution": "The crystal's structure or ground state is in some doubt; see the notes after the results.", "values": {"mean_charges_e": {"In": 2.05, "O": -1.26, "F": -0.79}, "mean_basin_volumes_Å3": {"In": 12.1, "O": 15.1, "F": 13.9}}, "structure": {"cell": {"a": 4.989, "c": 6.591}, "sites": [["In", "4a", 0.0321, 0.0321, 0], ["O", "4a", 0.3275, 0.3275, 0], ["F", "4a", 0.7112, 0.7112, 0]], "relaxed_in": "r²SCAN", "starting_structure": "a calculated one from the Open Quantum Materials Database"}, "ground_state": {"method": "r²SCAN", "program": "our DFT code", "energy_above_hull_meV_per_atom": 54, "magnetic_order": "none"}, "notes_on_the_results": {"notes": ["The remaining notes are on the crystal's structure and ground state.", "The crystal lies 54 meV per atom above another structure of this formula, one from the Materials Project in space group Fddd."]}, "run_times": {"this_property": ["Our DFT code, r²SCAN single point with Bader charges (12 atoms, 256 k-points): 14 s on 4 vCPUs (AMD EPYC)."]}}